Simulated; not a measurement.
{"formula": "V2O3F2", "space_group": "P-1", "property": "effective masses", "method": {"name": "r²SCAN+U without spin–orbit coupling or phonons, as the bare bands' conductivity masses, averaged over each edge's carriers at 300 K", "program": "The DFT code and BoltzTraP2 26.3.1"}, "notes": ["A carrier's mass is the harmonic mean over directions.", "The distance to the next band is the least at one k-point, among the states within 0.1 eV of the edge.", "A density-of-states mass is that of one band with both spins which would hold as many carriers.", "The moments are held in their order, which a real crystal may have lost at 300 K. Another order, even of nearly the same energy, can halve or double a heavy mass.", "These masses can depend strongly on the U, and with the same U two codes differed by a quarter in one of our tests. Real carriers in such a crystal may hop as small polarons, which are left out.", "Coordinates of k are in the reciprocal axes of the conventional cell.", "The remaining notes are on the crystal's structure and ground state.", "r²SCAN+U can choose the wrong magnetic order, or give one to a crystal that really has none.", "A U can give moments to a compound with one d electron that really has none, as it does the metal SrVO₃, and VO₂, whose ions really pair."], "caution": "Some of these results are doubtful; see the notes after them.", "values": {"electron_mass_mₑ": 3.2, "electron_masses_by_direction_mₑ": {"at 4° from [1−10]": 1.5, "at 16° from the normal to the ab plane": 6.4, "at 16° from [11−1]": 8.6}, "electron_density_of_states_mass_mₑ": 4.0, "effective_density_of_conduction_states_at_300_K_per_cm3": 2e+20, "conduction_bottom_at": "near k = (0.15, 0.29, −0.21)", "distance_to_the_next_conduction_band_of_its_spin_eV": 0.31, "distance_to_the_conduction_bottom_of_the_other_spin_eV": 0.87, "hole_mass_mₑ": 5.4, "hole_masses_by_direction_mₑ": {"at 3° from [110]": 2.6, "at 28° from [1−11]": 8.4, "at 9° from [011]": 20}, "hole_density_of_states_mass_mₑ": 5.4, "effective_density_of_valence_states_at_300_K_per_cm3": 3.1e+20, "valence_top_at": "zone-boundary point k = (0.5, 0, 0)", "distance_to_the_next_valence_band_of_its_spin_eV": 0.13, "distance_to_the_valence_top_of_the_other_spin_eV": 1.55}, "structure": {"cell": {"a": 4.717, "b": 5.377, "c": 6.569, "alpha": 103.1, "beta": 111.49, "gamma": 90.98}, "sites": [["V", "2i", 0.0954, 0.2179, 0.1808], ["V", "2i", 0.3432, 0.3136, 0.7814], ["O", "2i", 0.0304, 0.4656, 0.7068], ["O", "2i", 0.2106, 0.8669, 0.0773], ["O", "2i", 0.3732, 0.3784, 0.0944], ["F", "2i", 0.1722, 0.9639, 0.7035], ["F", "2i", 0.3885, 0.2403, 0.4878]], "relaxed_in": "r²SCAN+U (U = 1 eV on V)", "starting_structure": "a calculated one from the Materials Project"}, "ground_state": {"method": "r²SCAN+U", "program": "dft", "energy_above_hull_meV_per_atom": 45, "magnetic_order": "ferromagnetic"}, "notes_on_the_results": {"notes": ["HSE06 puts the valence top near k = (0.37, 0.25, 0.08), so the holes' masses may differ from these.", "The gap of these bands, 0.69 eV, is well under HSE06's, 2.19, but HSE06 can overstate the gaps of such compounds, so either may be the nearer."], "on_the_method": {"known_error": "We have no test on magnets or on bands as narrow as its electrons' and holes', whose masses depend strongly on the functional and the U, and whose real carriers often hop as small polarons."}}, "run_times": {"this_property": ["r²SCAN+U single point with band energies, 6 runs (14 atoms, 288 k-points, spin-polarised): from 18 s (bands at 2 k-points) to 48 s (bands at 320 k-points) on 16 vCPUs (AMD EPYC), summing to 3.2 min.", "BoltzTraP2, band interpolation and Boltzmann transport (14 atoms, 6 bands, 724 irreducible k-points): 18 s on 4 vCPUs (Intel Xeon).", "Together these used 52 vCPU-minutes."]}}